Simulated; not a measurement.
{"formula": "Rh2In2Ga", "space_group": "Immm", "property": "electric field gradients and quadrupole couplings", "method": {"name": "r²SCAN", "program": "dft", "known_error": "In our tests on 74 crystals, 83 quadrupole couplings of various elements lay typically 10% from the measured ones, and within 25% four times in five, though small ones can be far off."}, "notes": ["The gradients are for atoms at rest. Vzz is the tensor's principal value of largest size. A coupling is the size of eQVzz/h, for the isotope's tabulated quadrupole moment Q (Stone, IAEA, INDC(NDS)-0833, 2021).", "Spin–orbit coupling is left out, which can move the gradients at and beside In. In our tests it moved some heavy elements' by next to nothing, and Bi's in Bi₂Se₃ by over half."], "caution": "Some of these results are doubtful; see the notes after them.", "structure": {"cell": {"a": 3.891, "b": 5.693, "c": 7.929}, "sites": [["Rh", "4g", 0, 0.2584, 0], ["In", "4i", 0, 0, 0.3034], ["Ga", "2b", 0, 0.5, 0.5]], "relaxed_in": "r²SCAN", "starting_structure": "a calculated one from the Alexandria database"}, "values": {"sites": {"Rh": {"Vzz_1e21_V_per_m2": -7.33, "asymmetry": 0.49}, "In": {"Vzz_1e21_V_per_m2": -6.87, "asymmetry": 0.8, "isotope": "115In", "quadrupole_coupling_size_MHz": 128, "highest_NQR_line_MHz": 20.2}, "Ga": {"Vzz_1e21_V_per_m2": 17.7, "asymmetry": 0.56, "Vzz_axis": "along c", "isotope": "69Ga", "quadrupole_coupling_size_MHz": 73.0, "highest_NQR_line_MHz": 38.4}}}, "ground_state": {"method": "r²SCAN", "program": "dft", "energy_above_hull_meV_per_atom": 40, "magnetic_order": "none"}, "notes_on_the_results": {"notes": ["By Löwdin's projections, Ga's p orbital along the axis of Vzz holds 0.49 electrons, and the two across it 0.75 each on average. These counts move charge from anions to cations, so they compare only between sites with like neighbours, and to about 0.03 electron. In our tests such counts followed large changes of a gradient, but not always those of about 10%.", "At Rh and In, a coarser mesh of k-points may change the gradient by up to a quarter, or by 0.04 × 10²¹ V/m² where it is small.", "Where the asymmetry is near 1, Vzz's sign and axis say little."]}, "run_times": {"this_property": ["r²SCAN single point with electric field gradients (5 atoms, 4,608 k-points): 15 s on 16 vCPUs (AMD EPYC).", "r²SCAN single point with electric field gradients (5 atoms, 2,048 k-points): 21 s on 4 vCPUs (AMD EPYC).", "r²SCAN single point (5 atoms, 1,215 k-points): 23 s on 4 vCPUs (AMD EPYC).", "Together these used 6.9 vCPU-minutes."]}}